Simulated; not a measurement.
{"formula": "CrZrO4", "space_group": "P1", "property": "magnetic ground state among collinear orders", "method": {"name": "r²SCAN+U (U = 1 eV on Cr)", "program": "dft", "known_error": "On oxides and halides with a U in our tests, it told rightly whether a magnet has a net moment or is an antiferromagnet in 158 of 184, missed measured ordered moments by 0.3 μB on average, and gave an order to 10 of 11 that really have none. Its competing phases and elements may have used any of our builds. Put on one zero, their energies agreed within 0.13 meV per atom in nine of ten, but about one magnetic run in fifty ended in another state."}, "notes": ["The moments are spins alone, and a site's is that within a sphere whose radius is about 0.4 of its atom's shortest bond.", "A label such as Cr1 counts that element's sites, in the structure's order."], "caution": "Some of these results are doubtful; see the notes after them.", "structure": {"cell": {"a": 4.735, "b": 4.859, "c": 11.588, "alpha": 90.51, "beta": 90.6, "gamma": 90.01}, "sites": [["Cr", "1a", 0, 0, 0], ["Cr", "1a", 0.0017, 0.5059, 0.1442], ["Cr", "1a", 0.504, 0.9711, 0.5004], ["Cr", "1a", 0.5254, 0.4897, 0.6439], ["Zr", "1a", 0.0117, 0.4672, 0.409], ["Zr", "1a", 0.0251, 0.9939, 0.7351], ["Zr", "1a", 0.494, 0.497, 0.9089], ["Zr", "1a", 0.5083, 0.0104, 0.2354], ["O", "1a", 0.2276, 0.8232, 0.8823], ["O", "1a", 0.23, 0.3301, 0.2624], ["O", "1a", 0.2363, 0.2969, 0.0241], ["O", "1a", 0.2366, 0.7991, 0.1221], ["O", "1a", 0.2834, 0.7873, 0.6213], ["O", "1a", 0.2947, 0.3198, 0.7611], ["O", "1a", 0.2914, 0.2979, 0.5211], ["O", "1a", 0.2932, 0.8263, 0.386], ["O", "1a", 0.7294, 0.6435, 0.7582], ["O", "1a", 0.7318, 0.1457, 0.3833], ["O", "1a", 0.7349, 0.1656, 0.6243], ["O", "1a", 0.743, 0.6755, 0.5219], ["O", "1a", 0.7849, 0.6753, 0.0185], ["O", "1a", 0.7852, 0.1765, 0.1236], ["O", "1a", 0.7921, 0.1467, 0.8864], ["O", "1a", 0.7907, 0.649, 0.2569]], "relaxed_in": "r²SCAN+U (U = 1 eV on Cr)", "starting_structure": "a calculated one from the Materials Project"}, "values": {"magnetic_order": "ferromagnetic", "kind_of_order_is_decided_in_this_method": true, "net_moment_μB_per_formula_unit": 2.0, "magnetisation_T": 0.35, "site_moments_μB": {"Cr1": 1.65, "Cr2": 1.66, "Cr3": 1.66, "Cr4": 1.65, "O3": -0.05, "O4": -0.05, "O8": -0.07, "O9": -0.07, "O12": -0.03, "O15": -0.07, "O16": -0.07}, "list_of_orders": [{"order": "parallel spins", "energy_meV_per_magnetic_atom": 0}, {"order": "spins opposed in none of the Cr3–Cr4 pairs at 2.88 Å, all of the Cr1–Cr2 pairs at 2.94 Å, none of the Cr2–Cr3 pairs at 5.24 Å and none of the Cr1–Cr4 pairs at 5.27 Å", "energy_meV_per_magnetic_atom": 1.6}, {"order": "spins opposed in none of the Cr3–Cr4 pairs at 2.88 Å, none of the Cr1–Cr2 pairs at 2.94 Å, none of the Cr2–Cr3 pairs at 5.24 Å and all of the Cr1–Cr4 pairs at 5.27 Å", "energy_meV_per_magnetic_atom": 1.7}, {"order": "spins opposed in all of the Cr3–Cr4 pairs at 2.88 Å, none of the Cr1–Cr2 pairs at 2.94 Å, none of the Cr2–Cr3 pairs at 5.24 Å and none of the Cr1–Cr4 pairs at 5.27 Å", "energy_meV_per_magnetic_atom": 3.1}]}, "ground_state": {"method": "r²SCAN+U", "program": "dft", "energy_above_hull_meV_per_atom": 78}, "notes_on_the_results": {"notes": ["By their coarse meshes of k-points, the list's energies can be several meV off.", "This is the lowest state found from 37 collinear starts. The list's distances and energies, per Cr, are from rougher runs with fewer k-points, on the structure relaxed from parallel spins. With the two compared states relaxed and with the full k-points, the best other state of short period (spins opposed in none of the Cr3–Cr4 pairs at 2.88 Å, all of Cr1–Cr2 at 2.94 Å, none of Cr2–Cr3 at 5.24 Å and all of Cr1–Cr4 at 5.27 Å) lies 2.3 meV per Cr higher. An order that turns over less often, as with two layers up and two down, or unevenly, as with one spin in four, lies closer to parallel spins, at +1.1 meV per Cr with the full k-points, but isn't counted as the best other state. At least one more order whose period is longer than the shortest in its direction lies closer too, and isn't counted either. The list leaves out further states, from +1.7 up.", "The electrons with a U may settle in several states, and this is the lowest that a search found in this cell.", "In our tests on oxides of tetravalent or pentavalent Cr, so narrow a gap in r²SCAN with a U was typically a quarter of HSE06's. So it may be several times too narrow, though the only one that we could set against measurement was too wide."]}}